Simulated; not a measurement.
{"formula": "BaO", "space_group": "P6_3/mmc", "property": "surface energy and band edges", "of": {"face": "(1 0 -1 0)", "termination": "Ba, with 2 O at 1.09 Å beneath it as cut"}, "method": {"name": "r²SCAN on a slab, with HSE06 for the band edges that are marked so", "program": "dft", "known_error": "In our tests on ten faces, ionisation energies were on average 0.4 eV off in HSE06 and 0.8 in r²SCAN, and up to 1.1 and 1.7 too low (MgO), and seven faces' affinities 0.3 and 0.4 eV off on average, and up to 0.9 and 1.2; the surface energy is untested."}, "notes": ["The cut breaks 16.0 Ba–O (2.74 Å) bonds per nm², for the two new faces together.", "The slab is bare and stoichiometric. A learned potential (PET-OMat) chose its cut and starting positions, from which r²SCAN relaxed it, with its middle held. A reconstruction may have been missed.", "The remaining notes are on the crystal's structure and ground state.", "A real form can lie above another if it is made at high pressure or temperature. DFT can also misrank two forms, as r²SCAN puts rutile above anatase, and hcp Co above bcc.", "The gap in r²SCAN is typically 20 to 30% too narrow, by our tests."], "values": {"surface_energy_J_per_m2": 0.7, "ionisation_energy_eV": 1.83, "electron_affinity_eV": -1.07, "ionisation_energy_hse06_eV": 2.35, "electron_affinity_hse06_eV": -1.46, "tensile_surface_stress_averaged_over_directions_N_per_m": 0.8, "outer_atoms_move_out_from_slab_middle_A": {"Ba": -0.2}}, "measured": ["Measured on BaO (Fm-3m): electron affinity 1 eV (single crystal, approximate value, optical).", "Measured on BaO (Fm-3m): electron affinity 1.3 eV.", "Measured on BaO (Fm-3m): ionisation energy 5 eV (photoemission threshold)."], "structure": {"cell": {"a": 3.787, "c": 6.616}, "sites": [["Ba", "2c", "1/3", "2/3", 0.25], ["O", "2a", 0, 0, 0]], "relaxed_in": "r²SCAN", "starting_structure": "a calculated one from the Materials Project", "slab": {"atoms": 28, "thickness_A": 23.0, "surface_cell": {"a": 3.79, "b": 6.62, "gamma": 90.0}}}, "ground_state": {"method": "r²SCAN", "program": "dft", "energy_above_hull_meV_per_atom": 15, "magnetic_order": "none"}, "notes_on_the_results": {"notes": ["The slab's lowest empty level lies 1.6 eV below the crystal's conduction band. It isn't counted as a state of the face, since it is bound by under 0.7 eV, if at all, and so probably spreads into the vacuum.", "The remaining notes are on the crystal's structure and ground state.", "The crystal lies 15 meV per atom above another structure of this formula, a measured one (COD 9008599) in space group Fm-3m."]}, "run_times": {"this_property": ["The learned potential PET-OMat, first guess at the structure, which DFT may not use (4 atoms): 17 s on 4 vCPUs (AMD EPYC).", "The learned potential PET-OMat, screening and relaxations of candidate slabs, 3 runs (at most 128 atoms): from 22 s (1 face) to 2.1 min (13 faces) on 16 vCPUs, summing to 2.9 min.", "r²SCAN relaxation in a fixed cell (36 atoms, 6 k-points, cell with vacuum, 4 steps): 44 s on 4 vCPUs (Intel Xeon 6975P-C).", "r²SCAN relaxation in a fixed cell, 5 runs (cell with vacuum): from 7 s (20 atoms, 15 k-points, 4 steps) to 22 s (56 atoms, 6 k-points, 6 steps) on 16 vCPUs (AMD EPYC), summing to 75 s.", "r²SCAN single point, 4 runs (cell with vacuum): from 10 s (36 atoms, 8 k-points) to 30 s (56 atoms, 8 k-points) on 16 vCPUs (AMD EPYC), summing to 70 s.", "r²SCAN single point, 8 runs: from 4 s (4 atoms, 192 k-points) to 40 s (28 atoms, 24 k-points, cell with vacuum) on 4 vCPUs, summing to 2.5 min.", "r²SCAN single point with band energies, 3 runs (cell with vacuum): from 21 s (28 atoms, 24 k-points, bands at 26 k-points) to 46 s (56 atoms, 8 k-points, bands at 14 k-points) on 16 vCPUs (AMD EPYC), summing to 1.7 min.", "r²SCAN single point with band energies (4 atoms, 144 k-points, bands at 1 k-point): 5 s on 4 vCPUs (AMD EPYC).", "HSE06 single point with band energies (4 atoms, 144 k-points, bands at 1 k-point): 7 s on 16 vCPUs (Intel Xeon).", "HSE06 single point, 3 runs (cell with vacuum): from 1.8 min (20 atoms, 8 k-points) to 9.4 min (36 atoms, 4 k-points) on 16 vCPUs (AMD EPYC), summing to 18 min.", "Together these used 6.9 vCPU-hours.", "These runs were for 3 cuts of its faces together."]}}